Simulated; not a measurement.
{"series": "Loss of Cl from MCl(OiPr)3 as a radical, in the gas", "what_changes": "the central atom, M", "about": "These values are gathered from the members' own records, and the series may have further members that aren't given here. A pair of members is compared in the methods that have both. The methods disagree on it if two put it in opposite orders, each by more than any stated margin, and it's otherwise too close to tell if one is within that margin. Signs are counted likewise. A percentage is null where the mean size is within the margin. Agreement between methods doesn't show that they're right.", "quantities": [{"quantity": "the reaction's enthalpy at 298 K, in kJ/mol", "methods_and_checks": [{"for": ["TiCl(OiPr)3", "ZrCl(OiPr)3", "HfCl(OiPr)3"], "about": "Single points, in Gaussian bases, on PBE0-D3(BJ) structures, with shared vibrational and spin–orbit terms. CCSD(T) is in a triple-zeta basis, with MP2's correction to quadruple zeta. A member may never have been made. The check that follows covers only the members that are marked as within it. On 30 measured transition metals' bond enthalpies (nearly all to F, Cl or methyl, and none of them to Zr or Hf), ωB97M-V is off by a mean of 18 kJ/mol (4.8%), and passes the marks that were set beforehand."}, {"for": ["SiCl(OiPr)3", "GeCl(OiPr)3", "SnCl(OiPr)3"], "about": "Single points, in Gaussian bases, on PBE0-D3(BJ) structures, with shared vibrational and spin–orbit terms. CCSD(T) is in a triple-zeta basis, with MP2's correction to quadruple zeta. A member may never have been made. The check that follows covers only the members that are marked as within it. On 36 measured main-group bond enthalpies (nearly all to H, halogens or alkyls, and none of them to Ga or In), ωB97M-V is off by a mean of 10 kJ/mol (3.1%), and passes the marks that were set beforehand."}], "members": [{"member": "TiCl(OiPr)3", "note": "It's within the check.", "ωB97M-V": 415.3, "PBE0-D3(BJ)": 424.0, "r²SCAN-D4": 451.5, "ωB97M(2)": 430.0}, {"member": "ZrCl(OiPr)3", "ωB97M-V": 511.1, "PBE0-D3(BJ)": 504.6, "r²SCAN-D4": 506.2, "ωB97M(2)": 505.7}, {"member": "HfCl(OiPr)3", "ωB97M-V": 529.5, "PBE0-D3(BJ)": 519.8, "r²SCAN-D4": 521.1, "ωB97M(2)": 523.0}, {"member": "SiCl(OiPr)3", "note": "It's within the check.", "ωB97M-V": 517.3, "PBE0-D3(BJ)": 496.2, "r²SCAN-D4": 494.6, "ωB97M(2)": 508.8, "CCSD(T)": 503.9}, {"member": "GeCl(OiPr)3", "note": "It's within the check.", "ωB97M-V": 410.9, "PBE0-D3(BJ)": 406.6, "r²SCAN-D4": 400.7, "ωB97M(2)": 414.9}, {"member": "SnCl(OiPr)3", "note": "It's within the check.", "ωB97M-V": 373.2, "PBE0-D3(BJ)": 364.3, "r²SCAN-D4": 358.8, "ωB97M(2)": 373.9}], "agreement": {"margin": 4.0, "all methods": {"on_each_member's_sign": {"agree": 6, "disagree": 0}, "on_each_pair's_order": {"agree": 14, "disagree": 1}}, "PBE0-D3(BJ) against ωB97M-V": {"on_each_member's_sign": {"agree": 6, "disagree": 0}, "on_each_pair's_order": {"agree": 14, "disagree": 1}, "mean_difference": -6.97, "mean_absolute_difference_as_percent_of_the_mean_size": 2.1, "mean_absolute_difference_in_changes_between_members_as_percent_of_their_mean_size": 14.0}, "r²SCAN-D4 against ωB97M-V": {"on_each_member's_sign": {"agree": 6, "disagree": 0}, "on_each_pair's_order": {"agree": 14, "disagree": 1}, "mean_difference": -4.07, "mean_absolute_difference_as_percent_of_the_mean_size": 3.5, "mean_absolute_difference_in_changes_between_members_as_percent_of_their_mean_size": 27.1}, "ωB97M(2) against ωB97M-V": {"on_each_member's_sign": {"agree": 6, "disagree": 0}, "on_each_pair's_order": {"agree": 14, "disagree": 0, "too_close_to_tell": 1}, "mean_difference": -0.167, "mean_absolute_difference_as_percent_of_the_mean_size": 1.4, "mean_absolute_difference_in_changes_between_members_as_percent_of_their_mean_size": 12.8}}}, {"quantity": "the length of the bond that breaks, in Å", "methods_and_checks": ["Relaxed in PBE0-D3(BJ), in the DFT code. On 33 measured gas-phase bond lengths, PBE0-D3(BJ) is off by a mean of 0.009 Å (0.5%), and passes the marks that were set beforehand."], "members": [{"member": "TiCl(OiPr)3", "PBE0-D3(BJ)": 2.245}, {"member": "ZrCl(OiPr)3", "PBE0-D3(BJ)": 2.398}, {"member": "HfCl(OiPr)3", "PBE0-D3(BJ)": 2.375}, {"member": "SiCl(OiPr)3", "PBE0-D3(BJ)": 2.069}, {"member": "GeCl(OiPr)3", "PBE0-D3(BJ)": 2.155}, {"member": "SnCl(OiPr)3", "PBE0-D3(BJ)": 2.326}]}]}